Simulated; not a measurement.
{"title": "On MgF₂(110), one Mg atom takes 1 C₂H₅ in exchange for the surface's halide", "sort": "ligand exchange", "process": "A model of a step in thermal atomic layer etching. Materials and reagents are varied systematically, so this pair needn't be a known or workable etch.", "surface": "MgF₂(110). The reacting atom is one of the top Mg atoms, chosen for its low coordination. It starts with 5 F as neighbours, of which no F is terminal.", "notation": "Each energy is that of its equation's right side less the left, so it's negative where energy is released. What isn't in square brackets is a gas.", "series": [{"series": "On fluorides and fluorinated surfaces, a metal atom takes 1 C₂H₅ in exchange for the surface's halide", "what_changes": "the surface", "here": "MgF₂(110)"}, {"series": "On the (110) face of a rutile difluoride, a metal atom takes 1 C₂H₅ in exchange for the surface's halide", "what_changes": "the compound", "here": "MgF₂"}, {"series": "On MgF₂(110), one Mg atom takes 1 of an anionic ligand in exchange for the surface's halide", "what_changes": "the ligand", "here": "C₂H₅"}, {"series": "On MgF₂(110), one Mg atom takes one C₂H₅ after another", "what_changes": "their number", "here": 1}], "method": {"slab": "The slab was cut from the crystal, at r²SCAN+rVV10's lattice, as a stoichiometric and nonpolar one whose ending the learned potential PET-MAD chose. Both its sides were relaxed in r²SCAN+rVV10 before its lowest atoms were held. For this record DFT relaxed all but the 40 held atoms of the slab's 144 (Mg₄₈F₉₆), in a periodic cell of 13.02 by 13.78 Å at 62° (1.58 nm²) that is 30 Å high.", "dft": "Plane-wave PAW DFT in our DFT code, with a cutoff of 570 eV (around which the plane waves fade out), the Γ point alone, Gaussian smearing of 0.02 eV and a dipole correction. Each gas is one molecule in a box, at the same cutoff. Structures were converged on r²SCAN+rVV10's own forces, to 0.03 eV/Å unless a doubt says otherwise, by our optimiser, in which a learned potential only chooses the next point. Each energy is then a single point with a search for lower electronic states, magnetic ones included. The values in HSE06-D3(BJ), rev-vdW-DF2, RPBE and ωB97M-V are such single points on r²SCAN+rVV10's structures, and not those methods' own minima or saddles. RPBE has no dispersion term, so can put a state that dispersion binds, as it does a large adsorbed molecule, far too high.", "search": "Each changed surface was searched with the potential PET-MAD-S 1.6, learned from r²SCAN without spin, with D3(BJ) added, in 240 to 528 relaxations from random starts, short hot dynamics, ligands placed anew and hops of anions. Only forms in which every ligand is whole and bonded to the reacting atom, and no other metal atom has moved by over 1.6 Å, were counted. Those counts include a deeper search, from new starts and with more moves of anions, for the surface without its Mg atom and 2 F. The vacancy was also searched without the limit on moves. Molecules' shapes and spins were searched with the learned potential OrbMol-v2. DFT relaxed the lowest one or few of each, and its own lowest is given. A lower form may exist.", "crystal": "The bulk crystal is MgF₂ in the space group P4_2/mnm, relaxed in r²SCAN+rVV10, with a 5×5×7 mesh of k-points."}, "known_errors": ["This sort missed our check against the temperatures at which chlorosilanes and TiCl₄ begin to etch fluoride powders, which tests only an order. Over 17 cases, the energy of an atom's whole removal from one flat face in r²SCAN+rVV10 put 28 of 38 like pairs (74%) in the measured order, where the mark was 75% and chance gives 50%. Those cases rest on seven slabs, and no other ligand or sort of surface was tested.", "A search with twice the effort and another seed led DFT to a form of one of the changed surfaces over 0.1 eV lower in 11 of 46 repeated cases (by up to 1.33 eV). Those repeats were made without any deeper search. On halides, slabs with 1.5 to 2.1 times the atoms changed 12 cases' energies by 0.076 eV on average (2.1% of their mean size), and by at most 0.22. VASP, on the same structures and where it found the same total moments, changed 26 cases' energies by 0.035 eV on average (1.3% of their mean size), and by at most 0.18. A finer k-mesh changed 24 cases' energies by 0.007 eV on average (0.2% of their mean size), and by at most 0.08.", "With two or more ligands on the atom, one search alone can miss a far lower form. ", "Molecules and crystals passed our check of the changes between like cases, against measured or tabulated enthalpies, which include the vibrations that these energies lack. r²SCAN+rVV10's mean errors, with their shares of the enthalpies' mean size, were 0.17 eV (5%) for 19 sublimations of halides, 0.10 eV (9%) for 13 gaseous dimers and adducts, 0.31 eV (33%) for 9 gas reactions that each exchange two to four F for Cl (half of it from InF₃ alone) and 0.33 eV (35%) for 4 reactions that form gaseous acetylacetonates. In the first two groups its values mostly lie above the enthalpies. On r²SCAN+rVV10's structures the four shares were 4, 8, 50 and 52% in HSE06-D3(BJ); 11, 10, 39 and 46% in rev-vdW-DF2; 43, 42, 41 and 53% in RPBE; 4, 5, 35 and 24% in ωB97M-V.", "Energies are electronic ones, extrapolated to no smearing, with no zero-point, thermal or entropy terms and no spin–orbit coupling. They hold for this slab and coverage, and the slab's size wasn't varied for this case.", "These are differences between minima. No barrier was calculated, nor any decomposition of the ligands, and each gas is the one written molecule, though some would condense or form larger ones."], "values": [{"quantity": "energy to take up the last ligand from its acid", "definition": "[the starting surface] + C₂H₆ → [the surface with 1 C₂H₅ on its Mg atom and 1 F fewer] + HF", "eV": {"r²SCAN+rVV10": 3.63, "HSE06-D3(BJ)": 3.48, "rev-vdW-DF2": 3.57, "RPBE": 3.88, "ωB97M-V": 3.57}, "agreement": "The 4 methods with dispersion agree on the sign, and span 0.15 eV, or 4% of r²SCAN+rVV10's value. RPBE, without dispersion, has the same sign as r²SCAN+rVV10."}, {"quantity": "energy for the atom to leave with its ligands", "definition": "[the surface with 1 C₂H₅ on its Mg atom and 1 F fewer] → [the surface without its Mg atom and 2 F] + MgF(C₂H₅)", "eV": {"r²SCAN+rVV10": 4.8, "HSE06-D3(BJ)": 4.55, "rev-vdW-DF2": 3.96, "RPBE": 2.57, "ωB97M-V": 4.52}, "agreement": "The 4 methods with dispersion agree on the sign, and span 0.84 eV, or 17% of r²SCAN+rVV10's value. RPBE, without dispersion, has the same sign as r²SCAN+rVV10."}, {"quantity": "energy for the atom to leave as its plain halide", "definition": "[the starting surface] → [the surface without its Mg atom and 2 F] + MgF₂", "eV": {"r²SCAN+rVV10": 6.21, "HSE06-D3(BJ)": 5.95, "rev-vdW-DF2": 5.42, "RPBE": 4.37, "ωB97M-V": 5.95}, "agreement": "The 4 methods with dispersion agree on the sign, and span 0.79 eV, or 13% of r²SCAN+rVV10's value. RPBE, without dispersion, has the same sign as r²SCAN+rVV10."}, {"quantity": "energy of the whole removal from this site", "definition": "[the starting surface] + C₂H₆ → [the surface without its Mg atom and 2 F] + MgF(C₂H₅) + HF", "eV": {"r²SCAN+rVV10": 8.43, "HSE06-D3(BJ)": 8.02, "rev-vdW-DF2": 7.53, "RPBE": 6.46, "ωB97M-V": 8.08}, "agreement": "The 4 methods with dispersion agree on the sign, and span 0.90 eV, or 11% of r²SCAN+rVV10's value. RPBE, without dispersion, has the same sign as r²SCAN+rVV10."}, {"quantity": "energy of the vacancy's healing", "definition": "[the surface without its Mg atom and 2 F] → [the surface without its Mg atom and 2 F, with its other metal atoms free to change sites]", "eV": {"HSE06-D3(BJ)": -0.99, "rev-vdW-DF2": -1.0, "RPBE": -0.99, "ωB97M-V": -1.03}}, {"quantity": "energy of the whole removal from the bulk crystal", "definition": "[one Mg atom's share of the bulk crystal] + C₂H₆ → MgF(C₂H₅) + HF", "eV": {"r²SCAN+rVV10": 6.6, "HSE06-D3(BJ)": 6.31, "rev-vdW-DF2": 5.92, "RPBE": 5.12, "ωB97M-V": 6.31}, "agreement": "The 4 methods with dispersion agree on the sign, and span 0.68 eV, or 10% of r²SCAN+rVV10's value. RPBE, without dispersion, has the same sign as r²SCAN+rVV10."}, {"quantity": "energy to take up the last ligand from another reagent", "definition": "[the starting surface] + Zn(C₂H₅)₂ → [the surface with 1 C₂H₅ on its Mg atom and 1 F fewer] + ZnF(C₂H₅)", "eV": {"r²SCAN+rVV10": 2.31, "HSE06-D3(BJ)": 2.26, "rev-vdW-DF2": 2.3, "RPBE": 2.6, "ωB97M-V": 2.31}, "agreement": "The 4 methods with dispersion agree on the sign, and span 0.05 eV, or 2% of r²SCAN+rVV10's value. RPBE, without dispersion, has the same sign as r²SCAN+rVV10."}, {"quantity": "energy of the whole removal from this site by that reagent", "definition": "[the starting surface] + Zn(C₂H₅)₂ → [the surface without its Mg atom and 2 F] + MgF(C₂H₅) + ZnF(C₂H₅)", "eV": {"r²SCAN+rVV10": 7.11, "HSE06-D3(BJ)": 6.81, "rev-vdW-DF2": 6.26, "RPBE": 5.17, "ωB97M-V": 6.82}, "agreement": "The 4 methods with dispersion agree on the sign, and span 0.85 eV, or 12% of r²SCAN+rVV10's value. RPBE, without dispersion, has the same sign as r²SCAN+rVV10."}], "notes": ["The energies of leaving and removal are to the vacancy at the atom's own site. Adding the energy of healing gives them once its neighbours have moved."], "states": {"about": "All of these are r²SCAN+rVV10's, unless a key names another method. An atom's number is its place in the cell, and a bonded neighbour is any atom within about 1.3 times the sum of the covalent radii. A slab's gap and edges are those of the whole thin slab at its k-points, surface states and underside included, so they aren't the material's own. Where a molecule has no bound empty level, its LUMO is a state of its box. The dipole is the whole cell's, and is positive where its positive end is on top. Numbers differ from state to state. Positions are those of the reacting atom, its ligands and their bonded neighbours, or of the atoms around a vacancy, with the vacuum along +z.", "each": [{"state": "the starting surface", "formula": "Mg₄₈F₉₆", "bonded_neighbours_Å": {"Mg47": "F111 1.91, F96 1.96, F128 1.96, F121 1.96, F118 1.96"}, "bonds_that_tie_it_to_the_surface_Å": {"Mg47": [1.91, 1.96, 1.96, 1.96, 1.96]}, "bader_charges_e": {"Mg47": 1.8}, "gap_eV": {"r²SCAN+rVV10": 6.8, "HSE06-D3(BJ)": 8.13}, "band_edges_from_the_vacuum_eV": {"r²SCAN+rVV10": {"highest_filled": -9.19, "lowest_empty": -2.39}, "HSE06-D3(BJ)": {"highest_filled": -10.33, "lowest_empty": -2.2}}, "dipole_e_Å": 0.01, "positions_Å": "Mg47 3.25 3.04 13.72; F96 2.03 4.55 13.90; F111 3.25 3.04 11.81; F118 4.48 1.52 13.90; F121 4.49 4.55 13.90; F128 2.03 1.52 13.91"}, {"state": "the surface with 1 C₂H₅ on its Mg atom and 1 F fewer", "formula": "Mg₄₈C₂H₅F₉₅", "other_starts_relaxed_by_dft_lie_higher_by_eV": [0.25, 0.3, 0.57], "bonded_neighbours_Å": {"Mg47": "F111 1.96, F121 1.97, F118 1.97, F96 2.01, C144 2.31, C145 2.37"}, "bonds_that_tie_it_to_the_surface_Å": {"Mg47": [1.96, 1.97, 1.97, 2.01]}, "ligands'_bonds_to_metal_atoms_Å": ["C₂H₅: C144–Mg46 2.27, C144–Mg47 2.31, C145–Mg47 2.37"], "rise_from_its_starting_place_Å": 0.09, "bader_charges_e": {"Mg47": 1.77, "C144": -0.69, "sum over the ligands": -0.79}, "gap_eV": {"r²SCAN+rVV10": 4.72, "HSE06-D3(BJ)": 5.5}, "band_edges_from_the_vacuum_eV": {"r²SCAN+rVV10": {"highest_filled": -6.91, "lowest_empty": -2.19}, "HSE06-D3(BJ)": {"highest_filled": -7.5, "lowest_empty": -2.0}}, "dipole_e_Å": 0.17, "positions_Å": "Mg46 3.35 0.03 13.75; Mg47 3.33 3.00 13.81; F96 2.05 4.55 13.90; F111 3.18 3.03 11.85; F118 4.61 1.52 13.53; F121 4.52 4.57 13.83; C144 2.46 1.45 15.28; C145 3.15 2.56 16.13; H146 2.91 0.51 15.69; H147 1.45 1.36 15.67; H148 2.60 3.51 16.06; H149 4.21 2.73 15.89; H150 3.14 2.31 17.19"}, {"state": "C₂H₆", "formula": "C₂H₆", "bonded_neighbours_Å": {"H1": "C2 1.09"}, "bader_charges_e": {"H1": -0.02, "C2": 0.06}}, {"state": "HF", "formula": "HF", "bonded_neighbours_Å": {"H1": "F2 0.92"}, "bader_charges_e": {"H1": 0.72, "F2": -0.72}}, {"state": "the surface without its Mg atom and 2 F", "formula": "Mg₄₇F₉₄", "other_starts_relaxed_by_dft_lie_higher_by_eV": [0.09, 0.3], "bonded_neighbours_Å": {"F109": "Mg31 1.88, Mg29 1.89", "F94": "Mg47 1.87, Mg22 1.88", "F116": "Mg46 1.85, Mg34 1.88", "F125": "Mg20 1.86, Mg46 1.88", "Mg47": "F94 1.87, F131 1.89, F112 1.94, F97 2.03, F121 2.07", "Mg36": "F130 1.87, F131 1.88, F117 1.92, F119 2.04, F118 2.06", "Mg22": "F94 1.88, F127 1.89, F96 1.94, F126 1.98, F95 2.09", "Mg20": "F125 1.86, F133 1.90, F124 1.94, F126 1.99, F93 2.02"}, "gap_eV": {"r²SCAN+rVV10": 6.23, "HSE06-D3(BJ)": 7.53}, "dipole_e_Å": 0.28, "positions_Å": "Mg20 -0.02 1.34 13.72; Mg22 0.05 4.73 13.71; Mg36 6.48 4.38 13.76; Mg47 3.29 5.99 13.79; F94 1.91 4.73 13.98; F109 3.29 3.06 11.81; F116 4.62 1.34 13.96; F125 1.82 1.34 13.99"}, {"state": "MgF(C₂H₅)", "formula": "MgC₂H₅F", "bonded_neighbours_Å": {"Mg1": "F2 1.76, C3 2.09"}, "bader_charges_e": {"Mg1": 1.64, "F2": -0.9, "C3": -0.62}, "homo_lumo_gap_eV": {"r²SCAN+rVV10": 4.62, "HSE06-D3(BJ)": 5.14}, "positions_Å": "Mg1 7.62 9.14 7.38; F2 6.13 9.56 6.55; C3 9.40 8.63 8.36; C4 9.94 7.21 8.10; H5 9.24 8.77 9.43; H6 10.16 9.37 8.09; H7 9.23 6.44 8.40; H8 10.87 7.02 8.65; H9 10.16 7.04 7.04"}, {"state": "MgF₂", "formula": "MgF₂", "bonded_neighbours_Å": {"Mg1": "F3 1.74, F2 1.74"}, "bader_charges_e": {"Mg1": 1.78, "F3": -0.89}}, {"state": "the surface without its Mg atom and 2 F, with its other metal atoms free to change sites", "formula": "Mg₄₇F₉₄", "bonded_neighbours_Å": {"Mg22": "F95 1.91, F110 1.92, F120 1.97, F117 1.98, F127 1.99", "F110": "Mg22 1.92, Mg29 1.98, Mg31 1.99", "F117": "Mg46 1.95, Mg22 1.98, Mg34 2.05", "F95": "Mg22 1.91, Mg47 1.91", "F127": "Mg46 1.99, Mg22 1.99, Mg20 2.01", "F120": "Mg22 1.97, Mg47 1.97, Mg36 1.98", "Mg20": "F94 1.87, F133 1.90, F126 1.96, F93 2.01, F127 2.01", "Mg24": "F97 1.87, F128 1.90, F100 1.96, F99 2.01, F98 2.01"}, "gap_eV": {"r²SCAN+rVV10": 6.66, "HSE06-D3(BJ)": 7.96}, "dipole_e_Å": 0.46}, {"state": "Zn(C₂H₅)₂", "formula": "ZnC₄H₁₀", "bonded_neighbours_Å": {"Zn1": "C2 1.93, C9 1.93"}, "bader_charges_e": {"Zn1": 0.78, "C9": -0.31}}, {"state": "ZnF(C₂H₅)", "formula": "ZnC₂H₅F", "bonded_neighbours_Å": {"Zn1": "F2 1.74, C3 1.90"}, "bader_charges_e": {"Zn1": 0.99, "F2": -0.72, "C3": -0.27}}]}, "run_times": ["r²SCAN+rVV10 relaxation in our DFT code, with the learned potential PET-MAD choosing the steps, 9 runs (141 to 150 atoms): 34 to 498 s each on 16 vCPUs (AMD EPYC, Intel Xeon).", "r²SCAN+rVV10 single point in our DFT code, with a search for lower electronic states, 9 runs (141 to 150 atoms): 56 to 196 s each on 16 vCPUs (AMD EPYC, Intel Xeon, Intel Xeon 6975P-C).", "search for low forms with the learned potential PET-MAD and D3(BJ), 5 runs (141 to 150 atoms): 2,482 to 3,923 s each on 16 vCPUs (AMD EPYC, Intel Xeon).", "search for low forms with the learned potential PET-MAD and D3(BJ) (144 atoms): 3,133 s on 32 vCPUs (AMD EPYC).", "rev-vdW-DF2 single point in our DFT code, with a search for lower electronic states, 4 runs (141 to 150 atoms): 37 to 208 s each on 16 vCPUs (AMD EPYC, Intel Xeon).", "RPBE single point in our DFT code, with a search for lower electronic states, 4 runs (141 to 150 atoms): 31 to 159 s each on 16 vCPUs (AMD EPYC, Intel Xeon).", "HSE06-D3(BJ) single point in our DFT code, with a search for lower electronic states (144 atoms): 17 s on one H100.", "ωB97M-V single point in our DFT code, with a search for lower electronic states, 3 runs (141 to 144 atoms): 32 to 34 s each on one H200.", "HSE06-D3(BJ) single point in our DFT code, with a search for lower electronic states (150 atoms): 501 s on 16 vCPUs (Intel Xeon).", "ωB97M-V single point in our DFT code, with a search for lower electronic states (150 atoms): 1,920 s on 16 vCPUs (Intel Xeon 6975P-C).", "search for a molecule's low forms with the learned potential OrbMol-v2, 6 runs (2 to 15 atoms): 11 to 43 s each on 8 vCPUs (AMD EPYC, Intel Xeon).", "r²SCAN+rVV10 relaxation of a molecule in our DFT code, with the learned potential OrbMol-v2 choosing the steps, 6 runs (2 to 15 atoms): 12 to 52 s each on 16 vCPUs (AMD EPYC, Intel Xeon).", "r²SCAN+rVV10 single point of a molecule in our DFT code, with a search for lower electronic states, 6 runs (2 to 15 atoms): 31 to 83 s each on 8 vCPUs (AMD EPYC).", "rev-vdW-DF2 single point of a molecule in our DFT code, with a search for lower electronic states, 6 runs (2 to 15 atoms): 17 to 40 s each on 8 vCPUs (AMD EPYC).", "RPBE single point of a molecule in our DFT code, with a search for lower electronic states, 6 runs (2 to 15 atoms): 9 to 24 s each on 8 vCPUs (AMD EPYC).", "HSE06-D3(BJ) single point of a molecule in our DFT code, with a search for lower electronic states, 4 runs (2 to 9 atoms): 19 to 48 s each on 8 vCPUs (AMD EPYC).", "ωB97M-V single point of a molecule in our DFT code, with a search for lower electronic states, 3 runs (2 to 8 atoms): 62 to 66 s each on 8 vCPUs (AMD EPYC).", "HSE06-D3(BJ) single point in our DFT code, with a search for lower electronic states, 2 runs (141 atoms): 14 to 17 s each on one H200.", "a run of our DFT code that needed more memory (9 atoms): 82 s on 8 vCPUs (AMD EPYC).", "ωB97M-V single point of a molecule in our DFT code, with a search for lower electronic states (9 atoms): 120 s on 16 vCPUs (Intel Xeon 6975P-C).", "HSE06-D3(BJ) single point of a molecule in our DFT code, with a search for lower electronic states, 2 runs (9 to 15 atoms): 10 to 13 s each on one H200.", "ωB97M-V single point of a molecule in our DFT code, with a search for lower electronic states, 2 runs (9 to 15 atoms): 15 to 20 s each on one H200.", "r²SCAN+rVV10 single point of the bulk crystal in our DFT code, with a search for lower electronic states (6 atoms): 4 s on 16 vCPUs (AMD EPYC).", "rev-vdW-DF2 single point of the bulk crystal in our DFT code, with a search for lower electronic states (6 atoms): 4 s on 16 vCPUs (AMD EPYC).", "RPBE single point of the bulk crystal in our DFT code, with a search for lower electronic states (6 atoms): 3 s on 16 vCPUs (AMD EPYC).", "HSE06-D3(BJ) single point of the bulk crystal in our DFT code, with a search for lower electronic states (6 atoms): 53 s on 16 vCPUs (AMD EPYC).", "ωB97M-V single point of the bulk crystal in our DFT code, with a search for lower electronic states (6 atoms): 18 s on one H200."]}